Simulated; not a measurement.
{"what": "Modifying a surface, as before an etch: OH replaced by F, on a rearranged form of hydroxylated tetragonal SrTiO₃(001), SrO-ended, with OH that bridge two Sr and lattice OH", "coverage": "1 exchange in the cell, which is 0.8 per nm², or 1/4 for each (1×1) cell of the unreconstructed face (a tetragonal cell, with twice the cubic one's area)", "series": "The coverage changes, through 1, 2, 4, 6 and 8 in the cell.", "method": "Plane-wave PAW DFT in our DFT code, with a smooth cutoff centred on 570 eV, a Γ-centred 2×2 mesh, a dipole correction, and Gaussian smearing of 0.02 eV, extrapolated to zero. Slabs and gases were relaxed in r²SCAN+rVV10. RPBE, rev-vdW-DF2 and HSE06 are single points on the r²SCAN+rVV10 structures and lattice, and of those only rev-vdW-DF2 has dispersion. The cell keeps the untreated lattice, so a modified layer can be strained. Energies have no zero-point, thermal or spin–orbit terms, and none is a barrier. Each slab's energy had a search for lower electronic states, spin-polarised ones included (a lighter one in HSE06). Each gas is the lowest of a few shapes, in each functional's own lowest spin, which needn't be the measured ground state.", "starting_surface": "Sr₂₄Ti₁₆H₁₆O₆₄, over 121.1 Å². The slab was cut from the bulk crystal, with 5 planes, of which the lowest 2 are held. Water was split on it, at places that were sought with the learned potential PET-MAD and ranked in r²SCAN+rVV10. Its back has the same ending, which is held too. This slab is the plain cut of the crystal's low-temperature form, and leaves out any reconstruction of the real face. Its octahedra have turned to tilt mainly about an axis in the plane, unlike the bare slab's. Its indices are the cubic cell's. All that, and any count in its name, describes the surface as it was first made. A further search with nothing added, on learned potentials and then in DFT, found a rearranged form, which is the start here. Its energy against the first, in eV a cell, is -0.54 in r²SCAN+rVV10, -0.67 in RPBE and -0.52 in rev-vdW-DF2. Back bonds broken: none. New ones: none. A real surface needn't have this form.", "search": "Basin hopping with short anneals, on the learned potentials PET-MAD-XS and PET-MAD-S (1.6), which have no spin, tried 5,653 structures, with the added atoms on the surface, in its bonds and beneath it. The lowest from a search that began on the surface as it was first made was a start and a candidate too. The lowest structures with other added elements were also tried here, first on a learned potential. The surface's own atoms could move, but none was added or lost beyond the exchange, which fixes only the net composition. A structure didn't count if a molecule had come off (but for a hydride that hydrogen bonds hold), if two like added atoms had bonded, if one lay among the held atoms, or if it stood over 6 Å above the starting top. DFT calculated 18 of them and relaxed 15, with PET-MAD-S choosing the optimiser's steps. The lowest in this cell needn't be the real surface's form, nor one that it can reach.", "known_errors": "This surface's values haven't been checked against measurements. On elemental metals, r²SCAN+rVV10 overbound 14 measured adatoms by a mean 12% of their bonds (0.41 eV), and RPBE erred by 5%. Against nine measured enthalpies of reactions among main-group gases, the bare electronic energies were off by a mean 2% (0.16 eV) in r²SCAN+rVV10, 8% in RPBE, 5% in rev-vdW-DF2 and 2% in HSE06. Against four of tungsten's fluorides, which also lack spin–orbit coupling, r²SCAN+rVV10 overbound by a mean 7% (0.9 eV). Removal energies haven't been checked against measurements, and aren't etch rates. They can jump by several eV between coverages, with how well the hole heals. Of about 1,600 whose remaining atoms another calculation also reached, a fifth were over 10% lower with the rest in its lowest known form. RPBE's removal energies can be far below the others'. In one test each on Si, TiN and HfO₂, relaxing the slabs in RPBE at its own volume raised them by 1, 5 and 19% (up to 0.65 eV), which closed under a fifth of that difference. A second search, twice as hard and from another seed, ended over 0.05 eV a cell above or below the first in 3 of 78 plain overlayers, and in 33 of 76 rebuilt layers. Those 33 differed by a median 3% of the mean reaction energy (0.04 eV), and four by over 10%. On the same structures and one k-point, VASP differed from our DFT code by a mean 0.7% in both 173 reaction energies (0.01 eV) and 100 removal energies (0.03 eV).", "lowest_structure_in_r²SCAN+rVV10": "The added atoms lie on the surface, and break none of its back bonds.", "reaction_energies_eV (negative is downhill)": [{"reaction": "OH(surface) + HF(g) → F(surface) + H₂O(g)", "mean_from_the_starting_surface": {"r²SCAN+rVV10": -0.81, "RPBE": -0.82, "rev-vdW-DF2": -0.75, "HSE06": -0.81}, "methods_on_its_sign": "they agree"}, {"reaction": "OH(surface) + 1/2 F₂(g) → F(surface) + 1/2 O₂(g) + 1/2 H₂(g)", "mean_from_the_starting_surface": {"r²SCAN+rVV10": -1.13, "RPBE": -1.16, "rev-vdW-DF2": -1.04, "HSE06": -1.1}, "methods_on_its_sign": "they agree"}], "the_modified_layer": {"about": "All in r²SCAN+rVV10, as means over each group. For the surface's own atoms, two numbers are the values before and after the modification. Bonds are judged by distance. A back bond joins two of the starting surface's atoms, other than H and terminal groups, and counts as broken once it's 25% longer or another atom has gone into it. ICOHP (more negative for a stronger covalent bond, and not a bond energy) and the bond order ICOBI come from our DFT code's own, still provisional projection, and compare only between bonds of the same elements. Bader's charges are left out where their basins are in doubt. Löwdin's depend on the projection, and show only trends. An H on an anion can lie near enough to Sr to count as bonded to it, here and in the removals, which is only a contact.", "added_atoms": [{"atoms": "1 F, bonded to 2 Sr", "height_over_those_Å": 1.51, "Bader_charge_e": -0.85, "Löwdin_charge_e": -0.75, "F–Sr": {"length_Å": 2.451, "ICOHP_eV": -0.95, "ICOBI": 0.11}}], "lowest_and_highest_added_atom_over_the_starting_top_Å": [-1.08, -1.08], "mean_distance_to_the_nearest_like_added_atom_Å": {"F": 11.0}, "the_surface's_atoms": [{"atoms": "2 Sr, bonded to 1 F of the added atoms", "rise_Å": 0.0, "Bader_charge_e": [1.63, 1.64], "change_of_Löwdin_charge_e": 0.02, "back_bonds_an_atom": {"before": 6.0, "kept": 5.0, "lost_in_the_exchange": 1.0}, "kept_back_bonds": {"to": "O", "length_Å": [2.613, 2.612], "ICOHP_eV": [-0.72, -0.71], "ICOBI": [0.092, 0.092]}}], "broken_back_bonds_in_the_cell": 0}, "levels_eV": {"about": "The edges are the highest filled and lowest empty levels on the mesh, from the vacuum over the top face. The whole slab's are often states of its untreated back, so the upper half's take only levels with a third or more of their weight above about the starting slab's middle, and can jump by 1 eV or more as a level crosses that share. They are a thin slab's, which may be surface states, and aren't the bulk's ionisation energy or electron affinity.", "edges": {"r²SCAN+rVV10": {"before": {"whole_slab": [-4.96, -2.39], "upper_half": [-4.97, -2.39]}, "after": {"whole_slab": [-5.23, -2.66], "upper_half": [-5.24, -2.66]}}, "HSE06": {"before": {"whole_slab": [-5.65, -1.96], "upper_half": [-5.66, -1.96]}, "after": {"whole_slab": [-5.93, -2.24], "upper_half": [-5.94, -2.24]}}}, "rise_of_the_vacuum_level_over_the_held_atoms'_potential": {"r²SCAN+rVV10": 0.28, "RPBE": 0.26, "rev-vdW-DF2": 0.27, "HSE06": 0.28}}, "other_structures": {"others_that_r²SCAN+rVV10_relaxed_to_within_0.01_to_0.2_eV_a_cell": 2, "some_with_other_sites_or_bonds (which needn't be the next lowest)": [{"r²SCAN+rVV10_energy_above_this_one_eV_a_cell": 0.1, "added_atoms": "1 F bonded to 2 Sr. Broken bonds of the surface's own: 1. New ones: 2."}]}, "structure": {"about": "Relaxed in r²SCAN+rVV10, in Cartesian Å, and without its 92 deepest atoms.", "cell": [[11.005, 0.0, 0.0], [0.0, 11.005, 0.0], [0.0, 0.0, 32.0]], "added": ["F 1.55 3.93 13.81"], "others": ["H 7.13 9.36 14.89", "H 1.11 9.90 14.88", "H 6.66 4.38 14.88", "O 7.10 9.40 13.93", "O 1.15 9.86 13.93", "O 6.67 4.36 13.92", "H 5.68 5.33 13.16", "H 8.07 8.43 13.16", "H 0.18 10.83 13.15", "H 2.57 2.93 13.13", "O 3.08 2.43 12.45", "O 5.18 5.81 12.43", "O 10.69 0.32 12.43", "O 8.57 7.95 12.43", "Sr 5.58 2.74 12.31", "Sr 2.77 10.93 12.31", "Sr 8.18 0.01 12.31", "Sr 2.67 5.52 12.31", "Sr 0.07 8.24 12.31", "Sr 5.48 8.32 12.31", "Sr 8.27 5.44 12.30", "Sr 10.98 2.83 12.30", "O 5.33 0.18 12.28", "O 2.93 8.07 12.28", "O 10.83 5.68 12.28", "O 8.43 2.57 12.28"]}, "beyond_DFT": {"method": "The RPA is exact exchange and the random-phase approximation's correlation on PBEsol's orbitals, in our DFT code, as single points without spin on the r²SCAN+rVV10 structures, and rSE adds renormalised single excitations. The slabs have one shifted k-point, or 2×2 where that needed a large correction, and 10 Å or more of vacuum, and the response a cutoff of 200 eV, with our DFT code's own corrections for the mesh and that cutoff. A 2×2 mesh moved three such energies by at most 2%, and six with large corrections by 1 to 22% (about 0.02 eV at most). 400 eV moved three on Si(100) by about 1%. These values haven't been checked against measurements.", "k_mesh": "1×1", "reaction": "OH(surface) + HF(g) → F(surface) + H₂O(g)", "mean_from_the_starting_surface_eV": {"RPA": -0.77, "RPA+rSE": -0.82}, "doubts": ["rSE may overbind on a metal with an empty d shell: against 13 measured adsorptions on TiO₂ it did so by a mean 29% (0.23 eV), where the plain RPA erred by 8%."]}, "run_times": ["r²SCAN+rVV10 relaxation of the starting surface in our DFT code, with other functionals' single points, 2 runs (120 atoms): 995 to 2,414 s each on 16 vCPUs (Intel Xeon).", "r²SCAN+rVV10 relaxations of a gas in our DFT code, with other functionals' single points, 5 runs (2 to 3 atoms): 29 to 1,851 s each on 8 vCPUs (AMD EPYC).", "relaxations with the treatment undone, on the learned potential PET-MAD-S (1.6): 135 s on 16 vCPUs (AMD EPYC).", "HSE06 single points in our DFT code, from r²SCAN+rVV10's states, 2 runs (119 to 120 atoms): 51 to 66 s each on one H100.", "basin hopping on the learned potentials PET-MAD-XS and PET-MAD-S (1.6), 3 runs (119 atoms): 1,108 to 1,507 s each on 16 vCPUs (AMD EPYC, Intel Xeon).", "r²SCAN+rVV10 relaxations of a coverage's candidates in our DFT code, with other functionals' single points (119 atoms): 3,509 s on 16 vCPUs (Intel Xeon).", "relaxations with a learned potential, and not DFT, 2 runs (119 atoms): 2 s each on one shared H100.", "a look for atoms to remove, on the learned potential PET-MAD-S (1.6): 3 s on 16 vCPUs (Intel Xeon).", "the RPA on PBEsol's orbitals, in our DFT code, 3 runs (3 to 120 atoms): 14 to 73 s each on one H100.", "the RPA on PBEsol's orbitals, in our DFT code (2 atoms): 10 s on one H200."]}